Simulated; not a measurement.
{"material": "amorphous Al₀.₉B₀.₁O₀.₆N₀.₆ on GaN", "family": "amorphous insulators on GaN and silicon carbide", "design": {"channel": "GaN", "host": "Al", "guest": "B", "share": 0.1, "nitrogen": 0.5}, "what": "one periodic stack of amorphous Al₀.₉B₀.₁O₀.₆N₀.₆ and GaN(0001), with two interfaces", "formula": "Al58Ga120B6H18N162O42", "method": "Quenched from the melt with the learned potential PET-MAD, and partly relaxed in r²SCAN with the channel's inner planes held. The barriers use this stack's line-up, HSE06 edges for the channel, and dielectric-dependent PBE0 edges for the vibrating glass. The channel is two mirrored halves, whose backs are capped with hydrogen and face each other across a gap.", "check_against_measurements": {"summary": "Barriers for holes were compared with 18 photoemission values from three groups, mostly of simple oxides on GaN. A change of insulator within one group's values was 0.63 eV off, against 1.03 eV for predicting no change, but among the metal oxides alone it was hardly better than predicting no change. Barriers for electrons failed the same check (1.6 eV off, no better than no change), and oxynitrides, the interface's own dipole and the other properties are unchecked.", "properties": {"barrier for holes": {"bar": "missed, with an error in a change of 0.63 eV, where 0.5 was allowed and predicting no change gives 1.03", "least_change_taken_as_resolved": "0.65 eV"}}, "failed": {"barrier for electrons": "an error in a change of 1.63 eV, against a bar of 0.50 and 1.60 for predicting no change"}}, "known_limit": "Against 12 measured cases on GaN and SiC, ten of this method's conduction edges were within about 0.8 eV, as often high as low. MgO's was about 3 eV too low, and that of an oxide of Al and Ti 1.5 eV too high. So a change in the barrier for electrons between insulators was no better than predicting none.", "caveats": ["By our own rule, a cell is partly crystallised if its cations' strongest Bragg peak is over half a perfect crystal's. Glassy ones have 0.15 to 0.4 of it, and some lie between.", "The hybrid's gaps of these glasses can miss those of real films by about 2 eV either way. Silica's is 9.9 eV against a measured 8.9 (Afanas'ev and Stesmans, 2000), and MgO's barriers on GaN are 2.3 eV for holes and 0.1 for electrons, against a measured 1.2 and 2.8 (Supardan and colleagues, 2019)."], "against_photoemission": "This very pair wasn't compared. In the check's Al₂O₃ on GaN, the insulator's conduction edge over the channel's valence edge is 0.13 eV above the median of 3 series of measurements (whose values span 0.8 eV), and the barrier for holes is within 0.1 eV of the median of 2 series of measurements (whose values span 0.8 eV). Nitrogen moves the valence edge, and this design may miss by another amount.", "quench_ps": 13.8, "partly_crystallised": false, "strongest_bragg_peak_of_the_cations": 0.451, "barriers_ev": {"electrons": 2.1, "holes": -0.282}, "r2scan_gap_at_one_k_point_ev": 0.972, "largest_force_left_ev_angstrom": 0.139, "structure_from_learned_potential": {"lattice_angstrom": [[9.567, 5.524, 0.0], [-9.567, 5.524, 0.0], [0.0, 0.0, 46.245]], "sites_fractional": [["Ga", 0.0071, 0.5007, 0.6048], ["Ga", 0.1772, 0.8348, 0.6047], ["Ga", 0.0088, 0.9977, 0.6049], ["Ga", 0.1657, 0.3274, 0.608], ["Ga", 0.3392, 0.6622, 0.6046], ["Ga", 0.3425, 0.1663, 0.609], ["Ga", 0.5064, 0.4987, 0.6069], ["Ga", 0.6763, 0.8315, 0.6049], ["Ga", 0.5021, 0.0008, 0.6073], ["Ga", 0.6755, 0.3341, 0.6069], ["Ga", 0.8421, 0.6672, 0.6078], ["Ga", 0.8361, 0.1721, 0.6078], ["N", 0.1744, 0.6657, 0.592], ["N", 0.3388, 0.0033, 0.5916], ["N", 0.1736, 0.1665, 0.5934], ["N", 0.3358, 0.4928, 0.5927], ["N", 0.5066, 0.8327, 0.5936], ["N", 0.5068, 0.332, 0.5938], ["N", 0.6734, 0.663, 0.592], ["N", 0.8411, 0.0045, 0.5945], ["N", 0.6693, 0.1653, 0.5927], ["N", 0.8398, 0.501, 0.5922], ["N", 0.0059, 0.8304, 0.5918], ["N", 0.0048, 0.3324, 0.5923], ["Ga", 0.1673, 0.6664, 0.5498], ["Ga", 0.3342, 0.0014, 0.5502], ["Ga", 0.1685, 0.1673, 0.5509], ["Ga", 0.3334, 0.4982, 0.5505], ["Ga", 0.5008, 0.8338, 0.5507], ["Ga", 0.5006, 0.3326, 0.5511], ["Ga", 0.6674, 0.6653, 0.5503], ["Ga", 0.8346, 0.0015, 0.5508], ["Ga", 0.6668, 0.1666, 0.5507], ["Ga", 0.8336, 0.5003, 0.5504], ["Ga", 0.0001, 0.8321, 0.5501], ["Ga", 0.0008, 0.3329, 0.5504], ["N", 0.0, 0.5, 0.5367], ["N", 0.1667, 0.8333, 0.5367], ["N", 0.0, 0.0, 0.5367], ["N", 0.1667, 0.3333, 0.5367], ["N", 0.3333, 0.6667, 0.5367], ["N", 0.3333, 0.1667, 0.5367], ["N", 0.5, 0.5, 0.5367], ["N", 0.6667, 0.8333, 0.5367], ["N", 0.5, 0.0, 0.5367], ["N", 0.6667, 0.3333, 0.5367], ["N", 0.8333, 0.6667, 0.5367], ["N", 0.8333, 0.1667, 0.5367], ["Ga", 0.0, 0.5, 0.4944], ["Ga", 0.1667, 0.8333, 0.4944], ["Ga", 0.0, 0.0, 0.4944], ["Ga", 0.1667, 0.3333, 0.4944], ["Ga", 0.3333, 0.6667, 0.4944], ["Ga", 0.3333, 0.1667, 0.4944], ["Ga", 0.5, 0.5, 0.4944], ["Ga", 0.6667, 0.8333, 0.4944], ["Ga", 0.5, 0.0, 0.4944], ["Ga", 0.6667, 0.3333, 0.4944], ["Ga", 0.8333, 0.6667, 0.4944], ["Ga", 0.8333, 0.1667, 0.4944], ["N", 0.1667, 0.6667, 0.4806], ["N", 0.3333, 1.0, 0.4806], ["N", 0.1667, 0.1667, 0.4806], ["N", 0.3333, 0.5, 0.4806], ["N", 0.5, 0.8333, 0.4806], ["N", 0.5, 0.3333, 0.4806], ["N", 0.6667, 0.6667, 0.4806], ["N", 0.8333, 1.0, 0.4806], ["N", 0.6667, 0.1667, 0.4806], ["N", 0.8333, 0.5, 0.4806], ["N", 0.0, 0.8333, 0.4806], ["N", 1.0, 0.3333, 0.4806], ["Ga", 0.1667, 0.6667, 0.4382], ["Ga", 0.3333, 1.0, 0.4382], ["Ga", 0.1667, 0.1667, 0.4382], ["Ga", 0.3333, 0.5, 0.4382], ["Ga", 0.5, 0.8333, 0.4382], ["Ga", 0.5, 0.3333, 0.4382], ["Ga", 0.6667, 0.6667, 0.4382], ["Ga", 0.8333, 1.0, 0.4382], ["Ga", 0.6667, 0.1667, 0.4382], ["Ga", 0.8333, 0.5, 0.4382], ["Ga", 0.0, 0.8333, 0.4382], ["Ga", 1.0, 0.3333, 0.4382], ["N", 0.0, 0.5, 0.4244], ["N", 0.1667, 0.8333, 0.4244], ["N", 0.0, 0.0, 0.4244], ["N", 0.1667, 0.3333, 0.4244], ["N", 0.3333, 0.6667, 0.4244], ["N", 0.3333, 0.1667, 0.4244], ["N", 0.5, 0.5, 0.4244], ["N", 0.6667, 0.8333, 0.4244], ["N", 0.5, 0.0, 0.4244], ["N", 0.6667, 0.3333, 0.4244], ["N", 0.8333, 0.6667, 0.4244], ["N", 0.8333, 0.1667, 0.4244], ["Ga", 0.0, 0.5, 0.3821], ["Ga", 0.1667, 0.8333, 0.3821], ["Ga", 0.0, 0.0, 0.3821], ["Ga", 0.1667, 0.3333, 0.3821], ["Ga", 0.3333, 0.6667, 0.3821], ["Ga", 0.3333, 0.1667, 0.3821], ["Ga", 0.5, 0.5, 0.3821], ["Ga", 0.6667, 0.8333, 0.3821], ["Ga", 0.5, 0.0, 0.3821], ["Ga", 0.6667, 0.3333, 0.3821], ["Ga", 0.8333, 0.6667, 0.3821], ["Ga", 0.8333, 0.1667, 0.3821], ["N", 0.1667, 0.6667, 0.3682], ["N", 0.3333, 1.0, 0.3682], ["N", 0.1667, 0.1667, 0.3682], ["N", 0.3333, 0.5, 0.3682], ["N", 0.5, 0.8333, 0.3682], ["N", 0.5, 0.3333, 0.3682], ["N", 0.6667, 0.6667, 0.3682], ["N", 0.8333, 1.0, 0.3682], ["N", 0.6667, 0.1667, 0.3682], ["N", 0.8333, 0.5, 0.3682], ["N", 0.0, 0.8333, 0.3682], ["N", 1.0, 0.3333, 0.3682], ["H", 0.3333, 1.0, 0.3462], ["H", 0.1667, 0.1667, 0.3462], ["H", 0.3333, 0.5, 0.3462], ["H", 0.5, 0.8333, 0.3462], ["H", 0.6667, 0.6667, 0.3462], ["H", 0.6667, 0.1667, 0.3462], ["H", 0.8333, 0.5, 0.3462], ["H", 0.0, 0.8333, 0.3462], ["H", 1.0, 0.3333, 0.3462], ["Ga", 0.0035, 0.5072, 0.0002], ["Ga", 0.1713, 0.8362, 0.9999], ["Ga", 0.0026, 0.0103, 0.0007], ["Ga", 0.1731, 0.3431, 0.9987], ["Ga", 0.3356, 0.6678, 0.9988], ["Ga", 0.3384, 0.1751, 0.0017], ["Ga", 0.4978, 0.5064, 0.0005], ["Ga", 0.6671, 0.8406, 0.0012], ["Ga", 0.5005, 0.0066, 0.9987], ["Ga", 0.6692, 0.3381, 0.0002], ["Ga", 0.8324, 0.6716, 0.0011], ["Ga", 0.8338, 0.1757, 0.9998], ["N", 0.1708, 0.6712, 0.014], ["N", 0.3338, 0.0056, 0.0137], ["N", 0.1708, 0.1744, 0.0136], ["N", 0.3344, 0.505, 0.015], ["N", 0.4985, 0.838, 0.0137], ["N", 0.5038, 0.3416, 0.0142], ["N", 0.667, 0.6721, 0.0143], ["N", 0.8349, 0.0073, 0.0143], ["N", 0.6664, 0.1711, 0.0144], ["N", 0.8356, 0.5062, 0.0141], ["N", 0.0027, 0.8396, 0.012], ["N", 0.0036, 0.339, 0.0135], ["Ga", 0.1677, 0.6669, 0.0561], ["Ga", 0.3339, 0.0005, 0.0561], ["Ga", 0.1674, 0.1684, 0.0562], ["Ga", 0.3331, 0.5006, 0.0565], ["Ga", 0.4991, 0.8336, 0.0559], ["Ga", 0.501, 0.3347, 0.0564], ["Ga", 0.6663, 0.6671, 0.0565], ["Ga", 0.8333, 0.0012, 0.0564], ["Ga", 0.6665, 0.1667, 0.0562], ["Ga", 0.8337, 0.5003, 0.0563], ["Ga", 0.0009, 0.8343, 0.0558], ["Ga", 0.0008, 0.3338, 0.0558], ["N", 0.0, 0.5, 0.07], ["N", 0.1667, 0.8333, 0.07], ["N", 0.0, 0.0, 0.07], ["N", 0.1667, 0.3333, 0.07], ["N", 0.3333, 0.6667, 0.07], ["N", 0.3333, 0.1667, 0.07], ["N", 0.5, 0.5, 0.07], ["N", 0.6667, 0.8333, 0.07], ["N", 0.5, 0.0, 0.07], ["N", 0.6667, 0.3333, 0.07], ["N", 0.8333, 0.6667, 0.07], ["N", 0.8333, 0.1667, 0.07], ["Ga", 0.0, 0.5, 0.1123], ["Ga", 0.1667, 0.8333, 0.1123], ["Ga", 0.0, 0.0, 0.1123], ["Ga", 0.1667, 0.3333, 0.1123], ["Ga", 0.3333, 0.6667, 0.1123], ["Ga", 0.3333, 0.1667, 0.1123], ["Ga", 0.5, 0.5, 0.1123], ["Ga", 0.6667, 0.8333, 0.1123], ["Ga", 0.5, 0.0, 0.1123], ["Ga", 0.6667, 0.3333, 0.1123], ["Ga", 0.8333, 0.6667, 0.1123], ["Ga", 0.8333, 0.1667, 0.1123], ["N", 0.1667, 0.6667, 0.1262], ["N", 0.3333, 1.0, 0.1262], ["N", 0.1667, 0.1667, 0.1262], ["N", 0.3333, 0.5, 0.1262], ["N", 0.5, 0.8333, 0.1262], ["N", 0.5, 0.3333, 0.1262], ["N", 0.6667, 0.6667, 0.1262], ["N", 0.8333, 1.0, 0.1262], ["N", 0.6667, 0.1667, 0.1262], ["N", 0.8333, 0.5, 0.1262], ["N", 0.0, 0.8333, 0.1262], ["N", 1.0, 0.3333, 0.1262], ["Ga", 0.1667, 0.6667, 0.1685], ["Ga", 0.3333, 1.0, 0.1685], ["Ga", 0.1667, 0.1667, 0.1685], ["Ga", 0.3333, 0.5, 0.1685], ["Ga", 0.5, 0.8333, 0.1685], ["Ga", 0.5, 0.3333, 0.1685], ["Ga", 0.6667, 0.6667, 0.1685], ["Ga", 0.8333, 1.0, 0.1685], ["Ga", 0.6667, 0.1667, 0.1685], ["Ga", 0.8333, 0.5, 0.1685], ["Ga", 0.0, 0.8333, 0.1685], ["Ga", 1.0, 0.3333, 0.1685], ["N", 0.0, 0.5, 0.1823], ["N", 0.1667, 0.8333, 0.1823], ["N", 0.0, 0.0, 0.1823], ["N", 0.1667, 0.3333, 0.1823], ["N", 0.3333, 0.6667, 0.1823], ["N", 0.3333, 0.1667, 0.1823], ["N", 0.5, 0.5, 0.1823], ["N", 0.6667, 0.8333, 0.1823], ["N", 0.5, 0.0, 0.1823], ["N", 0.6667, 0.3333, 0.1823], ["N", 0.8333, 0.6667, 0.1823], ["N", 0.8333, 0.1667, 0.1823], ["Ga", 0.0, 0.5, 0.2246], ["Ga", 0.1667, 0.8333, 0.2246], ["Ga", 0.0, 0.0, 0.2246], ["Ga", 0.1667, 0.3333, 0.2246], ["Ga", 0.3333, 0.6667, 0.2246], ["Ga", 0.3333, 0.1667, 0.2246], ["Ga", 0.5, 0.5, 0.2246], ["Ga", 0.6667, 0.8333, 0.2246], ["Ga", 0.5, 0.0, 0.2246], ["Ga", 0.6667, 0.3333, 0.2246], ["Ga", 0.8333, 0.6667, 0.2246], ["Ga", 0.8333, 0.1667, 0.2246], ["N", 0.1667, 0.6667, 0.2385], ["N", 0.3333, 1.0, 0.2385], ["N", 0.1667, 0.1667, 0.2385], ["N", 0.3333, 0.5, 0.2385], ["N", 0.5, 0.8333, 0.2385], ["N", 0.5, 0.3333, 0.2385], ["N", 0.6667, 0.6667, 0.2385], ["N", 0.8333, 1.0, 0.2385], ["N", 0.6667, 0.1667, 0.2385], ["N", 0.8333, 0.5, 0.2385], ["N", 0.0, 0.8333, 0.2385], ["N", 1.0, 0.3333, 0.2385], ["H", 0.3333, 1.0, 0.2605], ["H", 0.1667, 0.1667, 0.2605], ["H", 0.3333, 0.5, 0.2605], ["H", 0.5, 0.8333, 0.2605], ["H", 0.6667, 0.6667, 0.2605], ["H", 0.6667, 0.1667, 0.2605], ["H", 0.8333, 0.5, 0.2605], ["H", 0.0, 0.8333, 0.2605], ["H", 1.0, 0.3333, 0.2605], ["O", 0.5246, 0.3656, 0.7516], ["N", 0.0655, 0.8581, 0.7569], ["O", 0.5124, 0.7504, 0.7734], ["Al", 0.861, 0.6392, 0.7119], ["Al", 0.0541, 0.8965, 0.8387], ["N", 0.4117, 0.8992, 0.8565], ["Al", 0.2505, 0.8123, 0.8806], ["Al", 0.5087, 0.4548, 0.7197], ["B", 0.8583, 0.3653, 0.65], ["N", 0.1806, 0.9385, 0.8056], ["Al", 0.1599, 0.1762, 0.9407], ["O", 0.0193, 0.9672, 0.6453], ["Al", 0.481, 0.196, 0.7741], ["O", 0.1351, 0.8004, 0.8524], ["Al", 0.6419, 0.7611, 0.7478], ["O", 0.6761, 0.4439, 0.804], ["Al", 0.8322, 0.5089, 0.9464], ["N", 0.7532, 0.9325, 0.7324], ["Al", 0.6601, 0.1755, 0.9424], ["O", 0.7993, 0.6489, 0.9597], ["N", 0.1606, 0.6626, 0.9041], ["N", 0.1925, 0.4141, 0.8531], ["B", 0.045, 0.1912, 0.7884], ["Al", 0.6849, 0.504, 0.6611], ["O", 0.3481, 0.4976, 0.9136], ["Al", 0.054, 0.9369, 0.7231], ["N", 0.8964, 0.3629, 0.808], ["N", 0.8385, 0.2244, 0.6485], ["Al", 0.3667, 0.1611, 0.6925], ["O", 0.4571, 0.4869, 0.8076], ["O", 0.5309, 0.3772, 0.9094], ["O", 0.0761, 0.0995, 0.734], ["O", 0.9373, 0.6287, 0.8059], ["N", 0.2075, 0.9897, 0.6992], ["O", 0.9716, 0.86, 0.8867], ["Al", 0.5071, 0.3517, 0.9474], ["O", 0.2211, 0.5358, 0.6987], ["Al", 0.9945, 0.3604, 0.8411], ["O", 0.6813, 0.5216, 0.6991], ["B", 0.339, 0.5071, 0.947], ["N", 0.0022, 0.3613, 0.906], ["O", 0.2013, 0.8301, 0.9599], ["N", 0.3418, 0.3148, 0.7014], ["N", 0.1134, 0.1992, 0.9026], ["N", 0.0018, 0.5156, 0.9586], ["O", 0.0142, 0.4967, 0.7533], ["Al", 0.5348, 0.3974, 0.829], ["N", 0.294, 0.7413, 0.7373], ["Al", 0.6563, 0.6765, 0.9471], ["O", 0.6855, 0.1025, 0.6985], ["N", 0.7173, 0.6903, 0.7764], ["Al", 0.6626, 0.2073, 0.726], ["Al", 0.0045, 0.3518, 0.9459], ["Al", 0.6952, 0.9485, 0.6972], ["O", 0.6872, 0.7912, 0.6441], ["Al", 0.9086, 0.7232, 0.7773], ["N", 0.8561, 0.6703, 0.6503], ["Al", 0.1748, 0.4978, 0.6612], ["N", 0.6672, 0.3435, 0.9585], ["Al", 0.5057, 0.5142, 0.8961], ["Al", 0.3982, 0.6869, 0.7126], ["O", 0.4346, 0.2282, 0.8108], ["Al", 0.2655, 0.834, 0.8221], ["O", 0.9447, 0.477, 0.8568], ["Al", 0.3137, 0.9957, 0.9408], ["Al", 0.9348, 0.1757, 0.8927], ["O", 0.5401, 0.7907, 0.6867], ["N", 0.1984, 0.8372, 0.646], ["N", 0.669, 0.688, 0.9058], ["Al", 0.1821, 0.3942, 0.8943], ["Al", 0.83, 0.0182, 0.9483], ["Al", 0.1279, 0.5867, 0.7238], ["Al", 0.0346, 0.543, 0.7928], ["Al", 0.6694, 0.3552, 0.8913], ["B", 0.3506, 0.8945, 0.6588], ["O", 0.3419, 0.6306, 0.6455], ["B", 0.881, 0.467, 0.7421], ["N", 0.832, 0.1848, 0.9577], ["Al", 0.3697, 0.5279, 0.8367], ["O", 0.3432, 0.8432, 0.6858], ["Al", 0.0272, 0.6714, 0.6616], ["Al", 0.8419, 0.6985, 0.8984], ["Al", 0.5373, 0.8967, 0.83], ["N", 0.1553, 0.3239, 0.6514], ["N", 0.3233, 0.1685, 0.651], ["Al", 0.9922, 0.5194, 0.8932], ["Al", 0.3317, 0.3368, 0.6606], ["N", 0.836, 0.5656, 0.7493], ["O", 0.901, 0.8147, 0.7018], ["Al", 0.2549, 0.1213, 0.8166], ["N", 0.4963, 0.0082, 0.9572], ["N", 0.15, 0.2069, 0.8049], ["Al", 0.1198, 0.0368, 0.8915], ["N", 0.1772, 0.0858, 0.8538], ["Al", 0.1232, 0.2177, 0.8457], ["O", 0.8496, 0.003, 0.6749], ["Al", 0.3565, 0.7611, 0.7763], ["Al", 0.9605, 0.1875, 0.6689], ["Al", 0.5647, 0.6672, 0.7988], ["O", 0.428, 0.9069, 0.8005], ["O", 0.6811, 0.9092, 0.8588], ["N", 0.9342, 0.1757, 0.7733], ["N", 0.6376, 0.1846, 0.765], ["O", 0.469, 0.4716, 0.8597], ["Al", 0.67, 0.5034, 0.7697], ["O", 0.3425, 0.9567, 0.9056], ["Al", 0.2289, 0.8388, 0.7126], ["Al", 0.1769, 0.6676, 0.9429], ["N", 0.4841, 0.5096, 0.958], ["Al", 0.1688, 0.2552, 0.7149], ["O", 0.6673, 0.3955, 0.8541], ["O", 0.8222, 0.3672, 0.7218], ["O", 0.902, 0.8987, 0.8277], ["O", 0.3103, 0.0616, 0.762], ["Al", 0.8577, 0.845, 0.6638], ["N", 0.2124, 0.6595, 0.8021], ["O", 0.5376, 0.2031, 0.6987], ["N", 0.7166, 0.3551, 0.6496], ["N", 0.833, 0.5291, 0.9063], ["N", 0.4828, 0.0031, 0.6475], ["N", 0.5023, 0.6108, 0.7261], ["N", 0.0036, 0.4957, 0.6485], ["O", 0.4924, 0.7095, 0.8293], ["Al", 0.6769, 0.858, 0.8939], ["O", 0.8235, 0.0105, 0.91], ["N", 0.6707, 0.8455, 0.9594], ["N", 0.1916, 0.364, 0.9567], ["N", 0.5084, 0.4968, 0.6498], ["N", 0.0443, 0.6685, 0.7018], ["O", 0.7077, 0.0308, 0.8125], ["Al", 0.5189, 0.6729, 0.6586], ["N", 0.939, 0.1743, 0.8527], ["O", 0.9988, 0.054, 0.9612], ["Al", 0.5082, 0.0053, 0.8892], ["Al", 0.4999, 0.8413, 0.9461], ["O", 0.0083, 0.2423, 0.706], ["Al", 0.9097, 0.0938, 0.7383], ["B", 0.1867, 0.9527, 0.7742], ["O", 0.5374, 0.8723, 0.9088], ["Al", 0.1777, 0.9881, 0.6591], ["Al", 0.8243, 0.0015, 0.8352], ["O", 0.3533, 0.1936, 0.96], ["N", 0.6411, 0.1828, 0.9026], ["Al", 0.6258, 0.1584, 0.6671], ["Al", 0.7772, 0.1862, 0.789], ["O", 0.1832, 0.0343, 0.9267], ["Al", 0.8176, 0.461, 0.8272], ["N", 0.3408, 0.6543, 0.9561]]}, "structure_after_r2scan": {"lattice_angstrom": [[9.567, 5.524, 0.0], [-9.567, 5.524, 0.0], [0.0, 0.0, 46.245]], "sites_fractional": [["Ga", 0.0033, 0.4978, 0.6051], ["Ga", 0.1734, 0.8321, 0.6051], ["Ga", 0.0046, 0.9944, 0.6053], ["Ga", 0.1613, 0.3243, 0.6081], ["Ga", 0.3357, 0.6593, 0.6052], ["Ga", 0.3376, 0.1625, 0.6095], ["Ga", 0.5019, 0.4956, 0.6073], ["Ga", 0.6715, 0.8274, 0.6057], ["Ga", 0.4977, 0.9976, 0.6074], ["Ga", 0.6711, 0.3306, 0.607], ["Ga", 0.838, 0.6639, 0.608], ["Ga", 0.832, 0.1689, 0.6078], ["N", 0.1712, 0.6629, 0.5922], ["N", 0.3348, 0.0004, 0.5916], ["N", 0.1695, 0.1634, 0.5935], ["N", 0.3322, 0.4903, 0.5927], ["N", 0.5031, 0.8294, 0.5937], ["N", 0.5027, 0.3289, 0.594], ["N", 0.6696, 0.6602, 0.5921], ["N", 0.8367, 0.0006, 0.5947], ["N", 0.6656, 0.1625, 0.5926], ["N", 0.8364, 0.498, 0.5923], ["N", 0.0023, 0.8277, 0.5919], ["N", 0.001, 0.3299, 0.5922], ["Ga", 0.1671, 0.6662, 0.5501], ["Ga", 0.3338, 0.0012, 0.5504], ["Ga", 0.168, 0.167, 0.5511], ["Ga", 0.3331, 0.4979, 0.5507], ["Ga", 0.5004, 0.8334, 0.5509], ["Ga", 0.5001, 0.3323, 0.5513], ["Ga", 0.6671, 0.665, 0.5505], ["Ga", 0.834, 0.0009, 0.5511], ["Ga", 0.6664, 0.1663, 0.5507], ["Ga", 0.8333, 0.5002, 0.5505], ["Ga", 0.9998, 0.8318, 0.5503], ["Ga", 0.0006, 0.3328, 0.5504], ["N", 0.0, 0.5, 0.5367], ["N", 0.1667, 0.8333, 0.5367], ["N", 0.0, 0.0, 0.5367], ["N", 0.1667, 0.3333, 0.5367], ["N", 0.3333, 0.6667, 0.5367], ["N", 0.3333, 0.1667, 0.5367], ["N", 0.5, 0.5, 0.5367], ["N", 0.6667, 0.8333, 0.5367], ["N", 0.5, 0.0, 0.5367], ["N", 0.6667, 0.3333, 0.5367], ["N", 0.8333, 0.6667, 0.5367], ["N", 0.8333, 0.1667, 0.5367], ["Ga", 0.0, 0.5, 0.4944], ["Ga", 0.1667, 0.8333, 0.4944], ["Ga", 0.0, 0.0, 0.4944], ["Ga", 0.1667, 0.3333, 0.4944], ["Ga", 0.3333, 0.6667, 0.4944], ["Ga", 0.3333, 0.1667, 0.4944], ["Ga", 0.5, 0.5, 0.4944], ["Ga", 0.6667, 0.8333, 0.4944], ["Ga", 0.5, 0.0, 0.4944], ["Ga", 0.6667, 0.3333, 0.4944], ["Ga", 0.8333, 0.6667, 0.4944], ["Ga", 0.8333, 0.1667, 0.4944], ["N", 0.1667, 0.6667, 0.4806], ["N", 0.3333, 1.0, 0.4806], ["N", 0.1667, 0.1667, 0.4806], ["N", 0.3333, 0.5, 0.4806], ["N", 0.5, 0.8333, 0.4806], ["N", 0.5, 0.3333, 0.4806], ["N", 0.6667, 0.6667, 0.4806], ["N", 0.8333, 1.0, 0.4806], ["N", 0.6667, 0.1667, 0.4806], ["N", 0.8333, 0.5, 0.4806], ["N", 0.0, 0.8333, 0.4806], ["N", 1.0, 0.3333, 0.4806], ["Ga", 0.1667, 0.6667, 0.4382], ["Ga", 0.3333, 1.0, 0.4382], ["Ga", 0.1667, 0.1667, 0.4382], ["Ga", 0.3333, 0.5, 0.4382], ["Ga", 0.5, 0.8333, 0.4382], ["Ga", 0.5, 0.3333, 0.4382], ["Ga", 0.6667, 0.6667, 0.4382], ["Ga", 0.8333, 1.0, 0.4382], ["Ga", 0.6667, 0.1667, 0.4382], ["Ga", 0.8333, 0.5, 0.4382], ["Ga", 0.0, 0.8333, 0.4382], ["Ga", 1.0, 0.3333, 0.4382], ["N", 0.0, 0.5, 0.4244], ["N", 0.1667, 0.8333, 0.4244], ["N", 0.0, 0.0, 0.4244], ["N", 0.1667, 0.3333, 0.4244], ["N", 0.3333, 0.6667, 0.4244], ["N", 0.3333, 0.1667, 0.4244], ["N", 0.5, 0.5, 0.4244], ["N", 0.6667, 0.8333, 0.4244], ["N", 0.5, 0.0, 0.4244], ["N", 0.6667, 0.3333, 0.4244], ["N", 0.8333, 0.6667, 0.4244], ["N", 0.8333, 0.1667, 0.4244], ["Ga", 0.0, 0.5, 0.3821], ["Ga", 0.1667, 0.8333, 0.3821], ["Ga", 0.0, 0.0, 0.3821], ["Ga", 0.1667, 0.3333, 0.3821], ["Ga", 0.3333, 0.6667, 0.3821], ["Ga", 0.3333, 0.1667, 0.3821], ["Ga", 0.5, 0.5, 0.3821], ["Ga", 0.6667, 0.8333, 0.3821], ["Ga", 0.5, 0.0, 0.3821], ["Ga", 0.6667, 0.3333, 0.3821], ["Ga", 0.8333, 0.6667, 0.3821], ["Ga", 0.8333, 0.1667, 0.3821], ["N", 0.1667, 0.6667, 0.3682], ["N", 0.3333, 1.0, 0.3682], ["N", 0.1667, 0.1667, 0.3682], ["N", 0.3333, 0.5, 0.3682], ["N", 0.5, 0.8333, 0.3682], ["N", 0.5, 0.3333, 0.3682], ["N", 0.6667, 0.6667, 0.3682], ["N", 0.8333, 1.0, 0.3682], ["N", 0.6667, 0.1667, 0.3682], ["N", 0.8333, 0.5, 0.3682], ["N", 0.0, 0.8333, 0.3682], ["N", 1.0, 0.3333, 0.3682], ["H", 0.3333, 1.0, 0.3462], ["H", 0.1667, 0.1667, 0.3462], ["H", 0.3333, 0.5, 0.3462], ["H", 0.5, 0.8333, 0.3462], ["H", 0.6667, 0.6667, 0.3462], ["H", 0.6667, 0.1667, 0.3462], ["H", 0.8333, 0.5, 0.3462], ["H", 0.0, 0.8333, 0.3462], ["H", 1.0, 0.3333, 0.3462], ["Ga", 0.9989, 0.5044, 0.0001], ["Ga", 0.1671, 0.8333, 0.9999], ["Ga", 0.9992, 0.0086, 0.0008], ["Ga", 0.1692, 0.3416, 0.9986], ["Ga", 0.3314, 0.6654, 0.9986], ["Ga", 0.3331, 0.1754, 0.0018], ["Ga", 0.4942, 0.5053, 0.0004], ["Ga", 0.6636, 0.8388, 0.0011], ["Ga", 0.4957, 0.0047, 0.9986], ["Ga", 0.6645, 0.3355, 0.0001], ["Ga", 0.8284, 0.6692, 0.001], ["Ga", 0.8293, 0.1733, 0.9996], ["N", 0.1669, 0.6688, 0.0141], ["N", 0.3293, 0.0049, 0.0135], ["N", 0.1659, 0.1729, 0.0141], ["N", 0.331, 0.5035, 0.0151], ["N", 0.4948, 0.8364, 0.0136], ["N", 0.5006, 0.3406, 0.0144], ["N", 0.664, 0.6708, 0.0143], ["N", 0.8314, 0.0055, 0.0143], ["N", 0.6623, 0.169, 0.0143], ["N", 0.8316, 0.5042, 0.0141], ["N", 0.9992, 0.8375, 0.012], ["N", 0.9995, 0.3367, 0.0136], ["Ga", 0.1673, 0.6665, 0.056], ["Ga", 0.3334, 0.0005, 0.0559], ["Ga", 0.1668, 0.1683, 0.0562], ["Ga", 0.3327, 0.5004, 0.0564], ["Ga", 0.4986, 0.8335, 0.0557], ["Ga", 0.5008, 0.3348, 0.0563], ["Ga", 0.6659, 0.6669, 0.0564], ["Ga", 0.8328, 0.001, 0.0562], ["Ga", 0.6661, 0.1666, 0.0561], ["Ga", 0.8332, 0.5001, 0.0562], ["Ga", 0.0003, 0.834, 0.0556], ["Ga", 0.0003, 0.3336, 0.0557], ["N", 0.0, 0.5, 0.07], ["N", 0.1667, 0.8333, 0.07], ["N", 0.0, 0.0, 0.07], ["N", 0.1667, 0.3333, 0.07], ["N", 0.3333, 0.6667, 0.07], ["N", 0.3333, 0.1667, 0.07], ["N", 0.5, 0.5, 0.07], ["N", 0.6667, 0.8333, 0.07], ["N", 0.5, 0.0, 0.07], ["N", 0.6667, 0.3333, 0.07], ["N", 0.8333, 0.6667, 0.07], ["N", 0.8333, 0.1667, 0.07], ["Ga", 0.0, 0.5, 0.1123], ["Ga", 0.1667, 0.8333, 0.1123], ["Ga", 0.0, 0.0, 0.1123], ["Ga", 0.1667, 0.3333, 0.1123], ["Ga", 0.3333, 0.6667, 0.1123], ["Ga", 0.3333, 0.1667, 0.1123], ["Ga", 0.5, 0.5, 0.1123], ["Ga", 0.6667, 0.8333, 0.1123], ["Ga", 0.5, 0.0, 0.1123], ["Ga", 0.6667, 0.3333, 0.1123], ["Ga", 0.8333, 0.6667, 0.1123], ["Ga", 0.8333, 0.1667, 0.1123], ["N", 0.1667, 0.6667, 0.1262], ["N", 0.3333, 1.0, 0.1262], ["N", 0.1667, 0.1667, 0.1262], ["N", 0.3333, 0.5, 0.1262], ["N", 0.5, 0.8333, 0.1262], ["N", 0.5, 0.3333, 0.1262], ["N", 0.6667, 0.6667, 0.1262], ["N", 0.8333, 1.0, 0.1262], ["N", 0.6667, 0.1667, 0.1262], ["N", 0.8333, 0.5, 0.1262], ["N", 0.0, 0.8333, 0.1262], ["N", 1.0, 0.3333, 0.1262], ["Ga", 0.1667, 0.6667, 0.1685], ["Ga", 0.3333, 1.0, 0.1685], ["Ga", 0.1667, 0.1667, 0.1685], ["Ga", 0.3333, 0.5, 0.1685], ["Ga", 0.5, 0.8333, 0.1685], ["Ga", 0.5, 0.3333, 0.1685], ["Ga", 0.6667, 0.6667, 0.1685], ["Ga", 0.8333, 1.0, 0.1685], ["Ga", 0.6667, 0.1667, 0.1685], ["Ga", 0.8333, 0.5, 0.1685], ["Ga", 0.0, 0.8333, 0.1685], ["Ga", 1.0, 0.3333, 0.1685], ["N", 0.0, 0.5, 0.1823], ["N", 0.1667, 0.8333, 0.1823], ["N", 0.0, 0.0, 0.1823], ["N", 0.1667, 0.3333, 0.1823], ["N", 0.3333, 0.6667, 0.1823], ["N", 0.3333, 0.1667, 0.1823], ["N", 0.5, 0.5, 0.1823], ["N", 0.6667, 0.8333, 0.1823], ["N", 0.5, 0.0, 0.1823], ["N", 0.6667, 0.3333, 0.1823], ["N", 0.8333, 0.6667, 0.1823], ["N", 0.8333, 0.1667, 0.1823], ["Ga", 0.0, 0.5, 0.2246], ["Ga", 0.1667, 0.8333, 0.2246], ["Ga", 0.0, 0.0, 0.2246], ["Ga", 0.1667, 0.3333, 0.2246], ["Ga", 0.3333, 0.6667, 0.2246], ["Ga", 0.3333, 0.1667, 0.2246], ["Ga", 0.5, 0.5, 0.2246], ["Ga", 0.6667, 0.8333, 0.2246], ["Ga", 0.5, 0.0, 0.2246], ["Ga", 0.6667, 0.3333, 0.2246], ["Ga", 0.8333, 0.6667, 0.2246], ["Ga", 0.8333, 0.1667, 0.2246], ["N", 0.1667, 0.6667, 0.2385], ["N", 0.3333, 1.0, 0.2385], ["N", 0.1667, 0.1667, 0.2385], ["N", 0.3333, 0.5, 0.2385], ["N", 0.5, 0.8333, 0.2385], ["N", 0.5, 0.3333, 0.2385], ["N", 0.6667, 0.6667, 0.2385], ["N", 0.8333, 1.0, 0.2385], ["N", 0.6667, 0.1667, 0.2385], ["N", 0.8333, 0.5, 0.2385], ["N", 0.0, 0.8333, 0.2385], ["N", 1.0, 0.3333, 0.2385], ["H", 0.3333, 1.0, 0.2605], ["H", 0.1667, 0.1667, 0.2605], ["H", 0.3333, 0.5, 0.2605], ["H", 0.5, 0.8333, 0.2605], ["H", 0.6667, 0.6667, 0.2605], ["H", 0.6667, 0.1667, 0.2605], ["H", 0.8333, 0.5, 0.2605], ["H", 0.0, 0.8333, 0.2605], ["H", 1.0, 0.3333, 0.2605], ["O", 0.5148, 0.3592, 0.7515], ["N", 0.058, 0.8486, 0.7567], ["O", 0.4995, 0.7354, 0.7725], ["Al", 0.8525, 0.6315, 0.7123], ["Al", 0.0481, 0.8895, 0.8385], ["N", 0.4013, 0.8887, 0.856], ["Al", 0.2412, 0.7997, 0.8799], ["Al", 0.5004, 0.4486, 0.7197], ["B", 0.8522, 0.3603, 0.6499], ["N", 0.1728, 0.9302, 0.8056], ["Al", 0.1629, 0.1751, 0.9415], ["O", 0.0109, 0.9611, 0.6454], ["Al", 0.4731, 0.1859, 0.7743], ["O", 0.1246, 0.7906, 0.8525], ["Al", 0.6326, 0.7517, 0.7474], ["O", 0.6668, 0.4343, 0.804], ["Al", 0.8244, 0.5027, 0.9464], ["N", 0.742, 0.9255, 0.7328], ["Al", 0.6515, 0.1701, 0.9418], ["O", 0.7923, 0.6433, 0.9599], ["N", 0.1515, 0.652, 0.904], ["N", 0.1827, 0.405, 0.853], ["B", 0.038, 0.185, 0.7884], ["Al", 0.6775, 0.4985, 0.6613], ["O", 0.3414, 0.493, 0.9137], ["Al", 0.0425, 0.93, 0.7238], ["N", 0.8869, 0.3547, 0.8083], ["N", 0.8324, 0.2197, 0.6483], ["Al", 0.3569, 0.154, 0.6937], ["O", 0.4474, 0.4775, 0.8074], ["O", 0.5228, 0.3731, 0.9096], ["O", 0.0644, 0.0918, 0.7347], ["O", 0.9282, 0.6204, 0.806], ["N", 0.1952, 0.984, 0.6996], ["O", 0.9671, 0.8549, 0.8892], ["Al", 0.4996, 0.3509, 0.9474], ["O", 0.2134, 0.5314, 0.6986], ["Al", 0.9848, 0.3518, 0.8413], ["O", 0.674, 0.5147, 0.699], ["B", 0.3326, 0.5046, 0.947], ["N", 0.9941, 0.3526, 0.9059], ["O", 0.1926, 0.8201, 0.96], ["N", 0.3321, 0.3077, 0.7016], ["N", 0.1097, 0.1937, 0.9036], ["N", 0.9939, 0.509, 0.9586], ["O", 0.0049, 0.4887, 0.7534], ["Al", 0.5258, 0.3895, 0.8289], ["N", 0.2831, 0.7335, 0.7375], ["Al", 0.6513, 0.6737, 0.9468], ["O", 0.6798, 0.0991, 0.6983], ["N", 0.708, 0.6817, 0.7761], ["Al", 0.6548, 0.2018, 0.726], ["Al", 0.9986, 0.346, 0.9455], ["Al", 0.6865, 0.9438, 0.6975], ["O", 0.6784, 0.7826, 0.6447], ["Al", 0.9, 0.7134, 0.7772], ["N", 0.8493, 0.665, 0.6503], ["Al", 0.1678, 0.4918, 0.6615], ["N", 0.6582, 0.3378, 0.9584], ["Al", 0.498, 0.5093, 0.8957], ["Al", 0.3903, 0.6839, 0.7131], ["O", 0.4264, 0.2189, 0.811], ["Al", 0.2574, 0.825, 0.8222], ["O", 0.9335, 0.4673, 0.8571], ["Al", 0.3051, 0.9785, 0.9398], ["Al", 0.9318, 0.1682, 0.8927], ["O", 0.5287, 0.791, 0.6865], ["N", 0.1911, 0.8325, 0.6463], ["N", 0.6627, 0.6827, 0.9056], ["Al", 0.1754, 0.3871, 0.8942], ["Al", 0.8274, 0.0151, 0.9481], ["Al", 0.1185, 0.5788, 0.724], ["Al", 0.0258, 0.5341, 0.7931], ["Al", 0.6596, 0.3479, 0.8913], ["B", 0.3442, 0.8928, 0.6594], ["O", 0.335, 0.6247, 0.6458], ["B", 0.8713, 0.4578, 0.7423], ["N", 0.8249, 0.1795, 0.9576], ["Al", 0.3593, 0.5195, 0.8363], ["O", 0.3367, 0.8492, 0.6869], ["Al", 0.0199, 0.666, 0.6621], ["Al", 0.8357, 0.6919, 0.8983], ["Al", 0.5278, 0.8873, 0.8296], ["N", 0.1477, 0.3178, 0.6512], ["N", 0.3146, 0.1621, 0.6512], ["Al", 0.9831, 0.5099, 0.8932], ["Al", 0.3235, 0.3302, 0.661], ["N", 0.8266, 0.5566, 0.7495], ["O", 0.8919, 0.8064, 0.702], ["Al", 0.2468, 0.1129, 0.8166], ["N", 0.487, 0.0033, 0.9572], ["N", 0.1426, 0.1982, 0.8048], ["Al", 0.1163, 0.0318, 0.8921], ["N", 0.1702, 0.0783, 0.854], ["Al", 0.1153, 0.2092, 0.8453], ["O", 0.84, 0.9966, 0.6748], ["Al", 0.3457, 0.7497, 0.7765], ["Al", 0.9518, 0.1811, 0.6693], ["Al", 0.5549, 0.6571, 0.7983], ["O", 0.4189, 0.8969, 0.8], ["O", 0.6711, 0.9026, 0.859], ["N", 0.9273, 0.1719, 0.7736], ["N", 0.6311, 0.1789, 0.7648], ["O", 0.4586, 0.4637, 0.8596], ["Al", 0.6609, 0.4945, 0.7699], ["O", 0.3343, 0.9412, 0.9053], ["Al", 0.2171, 0.8327, 0.7138], ["Al", 0.1682, 0.6588, 0.9426], ["N", 0.4801, 0.5104, 0.9582], ["Al", 0.1597, 0.2478, 0.7158], ["O", 0.6587, 0.3919, 0.8545], ["O", 0.8145, 0.3606, 0.7213], ["O", 0.8929, 0.8889, 0.8289], ["O", 0.3031, 0.0527, 0.7619], ["Al", 0.8495, 0.8388, 0.6645], ["N", 0.204, 0.6486, 0.8026], ["O", 0.5288, 0.1969, 0.6986], ["N", 0.7104, 0.3503, 0.6494], ["N", 0.8243, 0.5215, 0.9065], ["N", 0.4753, 0.9998, 0.6473], ["N", 0.4962, 0.6064, 0.7239], ["N", 0.9977, 0.4912, 0.6483], ["O", 0.4857, 0.7013, 0.8289], ["Al", 0.6715, 0.8534, 0.8939], ["O", 0.8178, 0.0049, 0.9101], ["N", 0.6667, 0.8431, 0.9594], ["N", 0.1857, 0.3633, 0.9569], ["N", 0.5008, 0.4905, 0.6499], ["N", 0.0355, 0.6616, 0.702], ["O", 0.699, 0.021, 0.8122], ["Al", 0.5111, 0.6662, 0.6603], ["N", 0.9317, 0.1656, 0.8528], ["O", 0.9961, 0.0511, 0.9614], ["Al", 0.4997, 0.9957, 0.8883], ["Al", 0.4944, 0.8373, 0.9459], ["O", 0.001, 0.2357, 0.7059], ["Al", 0.8985, 0.0854, 0.7394], ["B", 0.1788, 0.9439, 0.7743], ["O", 0.5323, 0.8673, 0.909], ["Al", 0.169, 0.9823, 0.6596], ["Al", 0.8149, 0.9924, 0.8354], ["O", 0.3402, 0.2064, 0.9611], ["N", 0.6287, 0.1744, 0.9022], ["Al", 0.6178, 0.1535, 0.6674], ["Al", 0.768, 0.179, 0.7893], ["O", 0.1865, 0.0324, 0.9271], ["Al", 0.8086, 0.4537, 0.8274], ["N", 0.3349, 0.651, 0.9562]]}, "definitions": "The barrier for holes is the channel's valence edge less the insulator's, and that for electrons is the insulator's conduction edge less the channel's. By our own rule, the glass's valence edge passes over one filled level for every 20 anions, which in oxides usually puts it 0.2 to 0.7 eV under the highest, and with nitrogen can put it further. Its conduction edge passes over up to as many empty levels that are spread over fewer than ten atoms.", "run_times": ["r²SCAN and HSE06 on the channel's crystal (4 atoms): 11 s on 16 vCPUs (Intel Xeon).", "melt, quench and vibrations of the glass with PET-MAD, 6 runs (132 atoms): 3,416 to 4,299 s each on 4 vCPUs (AMD EPYC).", "r²SCAN relaxation of the glass in the DFT code, 6 runs (132 atoms): 157 to 301 s each on 16 vCPUs (AMD EPYC, Intel Xeon).", "levels of the glass in the DFT code, once with HSE06 and twice with dielectric-dependent PBE0, 6 runs (132 atoms): 135 to 300 s each on 16 vCPUs (AMD EPYC, Intel Xeon).", "melt and quench of the insulator on the channel with PET-MAD, 10 runs (316 atoms): 812 to 3,487 s each on 16 vCPUs (AMD EPYC, Intel Xeon).", "r²SCAN relaxation of the stack in the DFT code, 10 runs (406 atoms): 387 to 1,440 s each on 16 vCPUs (AMD EPYC, Intel Xeon)."]}